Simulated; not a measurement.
{"formula": "KAgPuTe3", "space_group": "Cmcm", "property": "orbital make-up of the electronic states", "method": {"name": "r²SCAN+rVV10, with Löwdin's projections of the states", "program": "our DFT code", "known_error": "In our tests on 61 crystals, our DFT code and VASP agreed within 0.05 eV on a centre and 1 point on a share nine times in ten, but another choice of orbitals often changes a share by 10 to 60% of itself, and typically moves a centre by 0.1 eV, or by 0.3 for an early metal's d and 0.7 for a metal's p."}, "notes": ["Our DFT code projects the states on free atoms' orbitals, made orthogonal by Löwdin's method, and our own script averages over energy, so counts and shares are approximate.", "A shell's centre is the mean energy of the middle 80% of its filled states, over all its element's atoms, and its marks are the means around their 10% and 90% points. Its count includes its share of the bonds, so a formally empty shell has one too.", "Energies are from the valence-band top, and states are counted down to −12 eV, or −17 for K 3p, Pu 6d, Te 5s and Te 5p. A shell may have gaps between its marks, so its centre is a mean and needn't be a level. Weight in a distant band can pull a mark far out, and the centre too.", "In reality the 5f states of Pu are much changed by spin–orbit coupling and by correlation, which are left out, so their figures are only a rough guide.", "The shares of the highest filled and the lowest empty state are means over any states that are degenerate with them. Those within 0.3 eV can differ, since a flatter band nearby can outweigh that state.", "The rest of the states lies in shells that aren't named, such as most elements' outer s, or in no orbital, as between the atoms. Most metals' empty p shells aren't projected on, so their neighbours' counts and shares take in part of that weight.", "The d shell of Pu is wide enough to take in part of the neighbours' states, so its weight in the filled states can be too high.", "These states are calculated without spin–orbit coupling, which would split Te 5p, and could mix or swap the make-up of the band edges.", "The remaining notes are on the crystal's structure and ground state.", "A partly filled 5f shell has several states in r²SCAN, and a calculation can end in one that is up to 0.1 eV per atom above the lowest, with another gap and another ranking of the magnetic orders.", "The ground state's band edges weren't searched for again with spin–orbit coupling, so its gap with that may be too wide. The ground state's two gaps alone don't show whether spin–orbit coupling has inverted the bands.", "r²SCAN+rVV10 can choose the wrong magnetic order, or give one to a crystal that really has none."], "caution": "The crystal's structure or ground state is in some doubt; see the notes after the results.", "values": {"filled_shells": {"K 3p": {"electrons_per_atom": 6.0, "centre_eV": -13.91, "lower_mark_eV": -14.0, "upper_mark_eV": -13.9}, "Ag 4d": {"electrons_per_atom": 9.8, "centre_eV": -4.14, "lower_mark_eV": -4.5, "upper_mark_eV": -2.4}, "Pu 6d": {"electrons_per_atom": 2.5, "centre_eV": null, "lower_mark_eV": null, "upper_mark_eV": -1.0}, "Pu 5f": {"electrons_per_atom": 5.2, "centre_eV": -1.35, "lower_mark_eV": -2.0, "upper_mark_eV": -0.4}, "Te 5s": {"electrons_per_atom": 1.7, "centre_eV": -10.42, "lower_mark_eV": -10.9, "upper_mark_eV": -8.3}, "Te 5p": {"electrons_per_atom": 4.5, "centre_eV": -1.83, "lower_mark_eV": -3.9, "upper_mark_eV": -0.5}}, "shares_within_0.3_eV_of_the_valence_band_top_percent": {"Pu 5f": 46, "Te 5p": 44, "Ag 4d": 5, "Pu 6d": 3, "the rest": 2}, "shares_within_0.3_eV_of_the_conduction_band_bottom_percent": {"Pu 5f": 81, "Te 5p": 14, "Pu 6d": 2, "Ag 4d": 1, "the rest": 1}, "shares_of_the_highest_filled_state_percent": {"Pu 5f": 51, "Te 5p": 42, "Ag 4d": 6, "the rest": 1}, "shares_of_the_lowest_empty_state_percent": {"Pu 5f": 83, "Te 5p": 11, "Pu 6d": 3, "Ag 4d": 2, "the rest": 1}}, "structure": {"cell": {"a": 4.478, "b": 15.184, "c": 11.454}, "sites": [["K", "4c", 0, 0.2452, 0.25], ["Ag", "4c", 0, 0.5364, 0.25], ["Pu", "4a", 0, 0, 0], ["Te", "4c", 0, 0.925, 0.25], ["Te", "8f", 0, 0.3658, 0.5473]], "relaxed_in": "r²SCAN+rVV10", "starting_structure": "a calculated one from the Open Quantum Materials Database"}, "ground_state": {"method": "r²SCAN+rVV10", "program": "our DFT code", "energy_above_hull_meV_per_atom": 13, "magnetic_order": "antiferromagnetic"}, "notes_on_the_results": {"notes": ["Part of Pu 6d lies far down, among the s bands, which pull its lower mark down to −10.5 eV, and can pull its centre too, which comes out at −3.41 eV, so neither is given as a value.", "The highest energy at which K 3p holds most of the states is −13.82 eV, and the next band begins 2.45 eV above that.", "The remaining notes are on the crystal's structure and ground state.", "The ground state's moments on plutonium are the spins alone, without the orbital moments that spin–orbit coupling brings. The real moments on plutonium, and their order, may be quite different, or they may vanish.", "In r²SCAN+rVV10, a gap as narrow as this crystal's is often half the real one, or less."]}, "run_times": {"this_property": ["Our DFT code, r²SCAN+rVV10 single point with density of states (24 atoms, 63 k-points, 260-point k-mesh for the density of states, spin-polarised): 8.4 min on 16 vCPUs (Intel Xeon)."]}}